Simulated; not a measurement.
{"material": "amorphous Ni₅₀W₂₈B₂₂", "nominal_atomic_percent": {"B": 22.0, "Ni": 50.0, "W": 28.0}, "how_its_cells_were_made": "The learned potential PET-MAD-S 1.6 cooled 6 melts of about 100 atoms (starting temperature 4000 to 4200 K) at 110 to 120 K/ps, with its pressure corrected to DFT's, to 45% of their starting temperature, and then to 300 K in a few ps. VASP, in r²SCAN at one k-point, without spin, then relaxed each glass's atoms and volume at 0 K. So fast a quench leaves more disorder than a real glass has, and the composition may really crystallise or unmix.", "cell": "Number 2 of 6. One cell's values scatter about the glass's.", "atoms_in_the_cell": {"B": 22, "Ni": 50, "W": 28}, "structure": {"method": "A learned potential's quench, relaxed in r²SCAN by VASP.", "cubic_cell_side_angstrom": 10.33, "positions_angstrom": {"B": [[3.66, 9.71, 4.91], [8.23, 7.45, 8.58], [4.9, 7.52, 7.45], [1.74, 6.84, 5.0], [9.3, 2.2, 4.33], [2.21, 3.16, 6.61], [5.03, 5.71, 7.37], [9.77, 5.34, 0.45], [5.76, 3.46, 4.51], [0.75, 10.07, 3.45], [9.79, 4.76, 6.65], [6.95, 6.07, 1.88], [1.97, 6.01, 7.91], [0.76, 1.76, 7.05], [5.11, 5.13, 4.62], [6.11, 0.61, 0.1], [3.86, 8.25, 2.36], [1.42, 2.99, 9.98], [1.01, 8.67, 0.34], [8.64, 1.85, 5.96], [1.52, 4.22, 3.75], [3.58, 0.41, 7.83]], "Ni": [[3.22, 5.36, 4.14], [9.31, 2.38, 1.63], [5.2, 1.38, 4.09], [9.01, 0.48, 7.45], [1.33, 8.44, 2.41], [1.2, 6.11, 3.25], [2.35, 10.22, 9.62], [10.28, 0.6, 5.31], [1.78, 7.81, 8.95], [1.54, 9.1, 5.0], [9.26, 8.93, 1.4], [0.43, 3.01, 5.56], [6.59, 2.22, 5.94], [1.43, 5.09, 6.02], [8.47, 3.79, 5.51], [5.64, 6.87, 5.67], [1.19, 4.04, 1.54], [9.38, 8.65, 6.4], [4.77, 9.82, 1.19], [0.8, 6.73, 0.79], [3.37, 8.86, 6.72], [6.21, 4.54, 6.24], [4.96, 1.81, 1.7], [9.8, 3.54, 10.02], [0.33, 1.42, 9.07], [2.47, 2.1, 8.42], [5.89, 5.19, 0.22], [5.11, 0.13, 6.17], [9.81, 6.33, 5.09], [6.35, 6.74, 8.77], [3.27, 7.81, 4.18], [3.97, 3.57, 5.54], [8.21, 4.54, 1.53], [2.55, 1.77, 0.98], [5.24, 6.77, 3.29], [9.8, 4.18, 3.49], [9.2, 0.54, 3.12], [3.23, 4.36, 7.8], [8.26, 6.8, 0.34], [7.29, 8.01, 2.39], [1.08, 7.46, 6.74], [7.92, 4.88, 9.32], [0.68, 3.67, 7.91], [4.46, 1.42, 9.62], [3.35, 6.48, 6.45], [2.96, 8.33, 0.59], [9.66, 8.69, 3.94], [7.68, 7.74, 4.78], [1.65, 5.03, 9.69], [4.48, 2.14, 7.24]], "W": [[8.5, 0.88, 10.04], [9.3, 6.61, 2.59], [5.66, 3.82, 8.54], [6.52, 0.95, 8.2], [3.23, 5.94, 1.62], [4.73, 9.13, 8.97], [2.61, 1.18, 5.66], [7.19, 8.96, 10.09], [5.58, 9.12, 3.92], [1.22, 9.93, 7.39], [3.02, 0.03, 2.92], [1.01, 2.04, 3.24], [5.45, 4.36, 2.38], [7.33, 5.41, 4.03], [9.75, 8.98, 9.12], [3.87, 6.39, 9.23], [7.98, 6.13, 6.79], [3.34, 2.98, 3.18], [0.6, 0.36, 1.15], [6.94, 8.74, 7.16], [7.41, 2.67, 3.22], [3.72, 3.76, 0.17], [5.37, 7.43, 0.86], [10.03, 6.13, 8.49], [7.63, 0.01, 5.15], [8.46, 2.97, 7.94], [6.81, 2.76, 0.31], [7.03, 0.24, 2.15]]}}, "density": {"method": "The volume that VASP's r²SCAN gave after the learned potential's quench.", "known_error": "Against 31 measured amorphous metals it was 3% high on average, and its root-mean-square error in a change was 9%.", "g_per_cm3": 12.5}, "resistivity": {"method": "Calculated by the Kubo–Greenwood formula, in r²SCAN without spin, by our plane-wave PAW DFT code, at 500 eV on a shifted 3×3×3 mesh. The formula's delta function is broadened to a half-width of 0.1 eV at 1/e of its height. The conductivity is averaged over the axes. The structure is VASP's relaxed one, with no thermal motion, so the temperature enters only by the Fermi function. Spin–orbit coupling, localisation beyond the cell, and a real sample's impurities, voids and surfaces are left out.", "known_error": "It narrowly missed our bar on 93 measured amorphous metals with under 40% of Mn, Fe and Co. It was about 10% low on average, and the root-mean-square error of the logarithm was 26% (32% among films), against 53% for one constant. By a split made afterwards, the 71 that are based on transition metals give 21% against 28%, with 83% of clearly different pairs in the right order, where our bar is 85%. All ten that measure over 300 µΩ cm came out at 0.4 to 0.7 of that. Only one of the 93 held nitrogen, and none was a boride or phosphide of an early transition metal.", "at_300_k_microohm_cm": 154.0, "at_other_broadenings_microohm_cm": {"0.05 eV": 153.0, "0.2 eV": 149.0, "0.4 eV": 146.0}, "notes_on_the_results": {"cautions": ["Among the checked alloys that were calculated at 100 to 200 µΩ cm, one constant did as well as this method (22%), so a small difference from another such alloy may not be real."]}}, "density_of_states": {"method": "Our sums over the same levels, in r²SCAN without spin, by our plane-wave PAW DFT code, each broadened by exp(−x²/s²) with s = 0.15 eV, and counting both spins.", "known_error": "It wasn't checked against measurements. A measured Sommerfeld coefficient is larger than the bare one, by the electrons' coupling to vibrations and spins.", "at_the_fermi_level_per_ev_and_atom": 0.65}, "run_times": ["r²SCAN ground state and Kubo–Greenwood sums in our DFT code (100 atoms): 161 s on 16 vCPUs (AMD EPYC)."]}